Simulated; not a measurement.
{"formula": "Sc4Co3Au", "space_group": "P4/mmm", "property": "Bader charges", "method": {"name": "r²SCAN, with Bader's analysis of the density", "program": "our DFT code", "known_error": "In our tests on over 100 crystals, our DFT code's and VASP's mean charges of an element differed by 0.01 e in the median, and by about 0.3 e at most, in perchlorates, where our DFT code's match a calculation with all the electrons."}, "notes": ["Sites are numbered by element in the order of the structure's list, and are given only where an element's atoms differ by 0.05 e or more.", "A Bader charge is not an oxidation state: in a salt it's usually smaller, and in an alloy it also counts how the atoms share the space.", "Our own script averages the atoms' charges, and gives any maximum of the density on a bond between two like atoms of a non-metal or metalloid to those atoms.", "Electrons between the atoms, as in an electride, count as an atom's unless the density has a maximum there.", "The values leave out spin–orbit coupling.", "The remaining notes are on the crystal's structure and ground state.", "r²SCAN puts the magnetic metals Cr, Fe and Co too low in energy beside many of their compounds, so one that has been made can seem unstable, most of all where that element is among its competing phases.", "r²SCAN can give a metal moments that are too large, or that the real one lacks, and can choose the wrong order."], "structure": {"cell": {"a": 4.542, "c": 6.479}, "sites": [["Sc", "4i", 0, 0.5, 0.2369], ["Co", "1a", 0, 0, 0], ["Co", "1b", 0, 0, 0.5], ["Co", "1c", 0.5, 0.5, 0], ["Au", "1d", 0.5, 0.5, 0.5]], "relaxed_in": "r²SCAN", "starting_structure": "a calculated one from the Alexandria database"}, "values": {"mean_charges_e": {"Sc": 1.5, "Co": -1.33, "Au": -1.98}, "charges_of_unlike_sites_e": {"Co1": -1.56, "Co2": -1.03, "Co3": -1.41}, "mean_basin_volumes_Å3": {"Sc": 10.9, "Co": 20.8, "Au": 27.7}}, "ground_state": {"method": "r²SCAN", "program": "our DFT code", "energy_above_hull_meV_per_atom": 6, "magnetic_order": "ferromagnetic"}, "run_times": {"this_property": ["Our DFT code, r²SCAN single point with Bader charges (8 atoms, 640 k-points, spin-polarised): 73 s on 4 vCPUs (AMD EPYC)."]}}